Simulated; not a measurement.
{"formula": "Zr3Au2Zn9", "space_group": "Immm", "property": "relaxed structure and formation energy", "method": {"name": "r²SCAN", "program": "our DFT code", "known_error": "On alloys and other crystals with few anions or none in our tests, it missed measured formation enthalpies by 0.05 eV per atom and volumes by 1.5% on average. Its competing phases and elements may have used any of our builds. Put on one zero, their energies agreed within 0.13 meV per atom in nine of ten, but about one magnetic run in fifty ended in another state."}, "notes": ["A learned potential took the relaxation's first steps, and DFT finished it. No distortion of lower symmetry was looked for, except any that an order of spins or orbitals brings, so the crystal may be unstable against one.", "The values with spin–orbit coupling rest on a further run, with no atom moved. All the others leave it out. In our tests on six compounds, our DFT code and VASP differed by 0.01 eV per atom on average in the coupling's effect on the formation energy.", "The hull is built from a list of measured and predicted phases of these elements, in the same method. Most of those were relaxed by a learned potential and then loosely by DFT, which in a few left the potential's cell as it was.", "In our tests the cohesive energies of 22 transition metals missed by 0.4 eV per atom on average, and a compound carries its elements' errors in proportion.", "The states at the Fermi level are averaged over about 0.1 eV.", "A label such as Zr1 counts that element's sites, in the structure's order.", "The formation energy is relative to ω-Zr (lower in r²SCAN than its usual form), fcc Au and hcp Zn.", "Our list of phases has no other structure of this formula, so none was compared."], "values": {"formation_energy_eV_per_atom": -0.327, "energy_above_hull_meV_per_atom": 25, "cohesive_energy_eV_per_atom": 2.98, "band_gap_eV": 0.0, "states_at_fermi_level_per_eV_per_atom": 0.41, "unenhanced_sommerfeld_coefficient_mJ_per_K2_per_mol_of_atoms": 0.97, "density_g_per_cm3": 9.14, "volume_Å3_per_atom": 16.31, "magnetic_order": "none", "formation_energy_with_spin_orbit_eV_per_atom": -0.338, "band_gap_with_spin_orbit_eV": 0.0, "states_at_fermi_level_with_spin_orbit_per_eV_per_atom": 0.41, "dimensions_of_bonding": 3, "is_polar": false, "nearest_neighbours_Å": {"Zn–Zn": 2.37, "Au–Zn": 2.57, "Zr–Zn": 2.91}, "neighbours": {"Zr1": "12 Zn (4 at 3.03 and 8 at 3.09 Å), 2 Zr at 3.56 Å and 4 Au at 3.57 Å", "Zr2": "14 Zn at 2.91 to 3.32 Å, 2 Au at 3.01 Å and 1 Zr at 3.56 Å", "Au": "8 Zn (2 at 2.57, 2 at 2.61 and 4 at 2.76 Å), 2 Zr at 3.01 Å and 1 Au at 3.11 Å", "Zn1": "4 Au at 2.61 Å, 4 Zn at 2.63 Å and 4 Zr at 3.32 Å", "Zn2": "4 Zn (2 at 2.47, 1 at 2.57 and 1 at 2.63 Å), 2 Au at 2.76 Å and 4 Zr (2 at 2.99, 1 at 3.03 and 1 at 3.06 Å)", "Zn3": "4 Zn (1 at 2.37, 2 at 2.47 and 1 at 2.57 Å), 1 Au at 2.57 Å and 5 Zr (2 at 2.91, 2 at 3.09 and 1 at 3.32 Å)"}, "lowest_mixture_of_other_formulas": [{"formula": "ZrAuZn", "space_group": "P6_3/mmc", "share_of_atoms": 0.37, "formation_energy_eV_per_atom": -0.536, "structure_is_from": "Alexandria"}, {"formula": "Zr2AuZn16", "space_group": "R3m", "share_of_atoms": 0.37, "formation_energy_eV_per_atom": -0.216, "structure_is_from": "Alexandria"}, {"formula": "ZrZn4", "space_group": "Fm-3m", "share_of_atoms": 0.26, "formation_energy_eV_per_atom": -0.284, "structure_is_by_analogy": true}], "energy_above_that_mixture_meV_per_atom": 25}, "structure": {"cell": {"a": 4.195, "b": 8.882, "c": 12.256}, "sites": [["Zr", "2a", 0, 0, 0], ["Zr", "4i", 0, 0, 0.2901], ["Au", "4h", 0, 0.1751, 0.5], ["Zn", "2d", 0.5, 0, 0.5], ["Zn", "8l", 0, 0.2788, 0.143], ["Zn", "8l", 0, 0.3667, 0.3427]], "relaxed_in": "r²SCAN", "before_relaxation": {"source": "a calculated one from the Alexandria database", "space_group": "Immm", "cell": {"a": 4.259, "b": 8.983, "c": 12.329}, "sites": [["Zr", "2a", 0, 0, 0], ["Zr", "4i", 0, 0, 0.2889], ["Au", "4h", 0, 0.1729, 0.5], ["Zn", "2d", 0.5, 0, 0.5], ["Zn", "8l", 0, 0.2783, 0.143], ["Zn", "8l", 0, 0.367, 0.3434]]}}, "notes_on_the_results": {"notes": ["No lower state came from starting with parallel or opposed spins."]}, "run_times": {"relaxation_and_ground_state": ["The learned potential PET-MAD, first guess at the structure, which DFT may not use (14 atoms): 13 s on 4 vCPUs (AMD EPYC).", "Our DFT code, r²SCAN single point, 8 runs (14 atoms): from 15 s (135 k-points, light settings) to 32 s (135 k-points, spin-polarised, light settings) on 4 vCPUs (AMD EPYC), summing to 2.7 min.", "Our DFT code, r²SCAN single point, 4 runs: from 11 s (14 atoms, 400 k-points) to 30 s (28 atoms, 96 k-points, spin-polarised, light settings) on 16 vCPUs (AMD EPYC), summing to 89 s.", "Our DFT code, r²SCAN relaxation (14 atoms, 189 k-points, 6 steps): 14 s on 16 vCPUs (AMD EPYC).", "Our DFT code, r²SCAN single point with band energies (14 atoms, 288 k-points, bands at 193 k-points): 14 s on 16 vCPUs (AMD EPYC).", "Our DFT code, r²SCAN single point with density of states (14 atoms, 128 k-points, 1,024-point k-mesh for the density of states): 14 s on 16 vCPUs (AMD EPYC).", "Our DFT code, r²SCAN+SOC single point with density of states (14 atoms, 128 k-points, 1,024-point k-mesh for the density of states): 40 s on 16 vCPUs (AMD EPYC).", "Together these used 57 vCPU-minutes."]}}